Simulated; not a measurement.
{"formula": "BaMg2InSi", "space_group": "I4mm", "property": "optical response and colour of a metal", "method": {"name": "r²SCAN", "program": "dft", "known_error": "In our tests on 21 metals, its reflectance near 633 nm missed the measured one by 4 percentage points in the median, but by 19 to 28 in copper, TiN and AuAl₂, and in an earlier test by 38 in VN."}, "notes": ["The spectrum is that of independent particles, without local fields or spin–orbit coupling. The free electrons' damping isn't calculated, but taken as 0.1 eV. The transitions between bands are smeared by 0.1 eV, and their lifetimes, which would smooth peaks and dips, are left out.", "A reflectance is a flat surface's at normal incidence, and the colour is that of its mirror reflection in daylight. They and ε are means over polarisations. The film is free-standing and has that mean ε, and the sunlight is AM1.5G. The sphere is far smaller than the wavelength, and a value for a range is a mean over photon energy. The dip is the lowest clear local minimum from 390 to 750 nm, and its place is only rough.", "The lowest plasmon is taken as the first energy at which ε₁ rises through zero with an ε₂ under 2, or under 5 if that zero is sharp. The strongest peak of energy loss can lie far higher. Over 8 eV ε₁ often grazes zero, so the plasmon can be many eV wide, and another zero could have counted. Its energy hasn't been tested against measurement."], "values": {"unscreened_plasma_energy_of_free_electrons_eV": 3.62, "least_unscreened_plasma_energy_over_polarisations_eV": 2.31, "polarisation_of_plasmon_and_onset": "across c", "lowest_plasmon_eV": 11.25, "interband_onset_eV": null, "reflectance_percent": {"450 nm": 47, "550 nm": 48, "633 nm": 52, "650 nm": 52}, "permittivity_at_633_nm": {"ε1": 2.0, "ε2": 20}, "dip_in_reflectance": {"wavelength_nm": 400, "reflectance_percent": 47}, "interband_ε2": {"0.5 eV": 9.8, "0.75 eV": 7.4, "1 eV": 16, "1.25 eV": 20, "1.5 eV": 21, "2 eV": 19, "3 eV": 13, "5 eV": 5.2}, "colour_CIELAB": {"L*": 75, "a*": 2, "b*": 2, "C*": 3}, "sunlight_absorbed_by_an_opaque_piece_percent": 50, "daylight_through_a_10_nm_film_percent": 27, "width_of_hyperbolic_range_eV": 0.38, "absorption_of_a_small_sphere_in_water_um2_per_um3": {"400 to 700 nm": 16, "700 to 1350 nm": 6.2}, "mean_interband_ε2_from_800_to_2500_nm": 14}, "structure": {"cell": {"a": 4.708, "c": 12.08}, "sites": [["Ba", "2a", 0, 0, 0], ["Mg", "4b", 0, 0.5, 0.236], ["In", "2a", 0, 0, 0.3838], ["Si", "2a", 0, 0, 0.6089]], "relaxed_in": "r²SCAN", "starting_structure": "a calculated one from the Open Quantum Materials Database"}, "ground_state": {"method": "r²SCAN", "program": "dft", "energy_above_hull_meV_per_atom": 11, "magnetic_order": "none"}, "notes_on_the_results": {"notes": ["The free electrons' plasma energy is 3.62 eV (4.1 across c and 2.3 along c). The plasmon is given for light polarised across c, where the crystal conducts best. That polarisation's ε₁ first rises through zero at 1.01 eV, but with an ε₂ of 8.1 that is too damped to count as a plasmon. The lowest zero that is sharp, or has little loss, is the plasmon at 11.25 eV.", "Up to 8 eV, the mean ε₂ of the transitions between bands has a local peak of 21 at 1.6 eV. For light polarised across c, the ε₂ of the transitions between bands is already over 1 at 0.3 eV, the lowest energy that is looked at, so no onset is given. A clear window, in which it stays under 1 just above the plasmon, is looked for only where the plasmon lies under 5 eV.", "At 633 nm, by axis, ε is 3.5 + 18i across c and −0.99 + 22i along c. Depending on the polarisation, it reflects 49% across c and 56% along c, a contrast of 7 points.", "Between 0.5 and 5 eV, a small sphere of it in water absorbs with its most prominent peak at 0.95 eV, where its cross-section for each volume is 8.6 μm² per μm³ and ε is −2.6 + 8.2i for the polarisation that absorbs most. By 5 eV that cross-section has risen further, to 100. The sphere's plasmon needs ε₁ near −3.5 and a small ε₂.", "From 0.46 eV to 0.84 eV the crystal is hyperbolic: ε₁ is negative for one polarisation and positive for another, and in both larger in size than ε₂. The loss matters least at 0.54 eV, where ε is −42 + 22i across c and 19 + 9.4i along c. Its lower end is set by the positive ε₁, and just beyond it ε is 11 + 11i along c. Its upper end is set by the negative ε₁, and just beyond it ε is −8.0 + 8.4i across c."]}, "run_times": {"this_property": ["r²SCAN single point with independent-particle optics (5 atoms, 512 k-points, 67 bands, k·p interpolation between the k-points): 62 s on 4 vCPUs (AMD EPYC)."]}}